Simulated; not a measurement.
{"formula": "MgCu6Si2", "space_group": "P4/mmm", "property": "band gap", "method": {"name": "HSE06, without phonons or spin–orbit coupling", "program": "dft", "known_error": "In our tests HSE06 closed several narrow gaps, of up to 0.3 eV, and an optical one of 0.75 eV. A zero can also be false where the real crystal has a lower symmetry."}, "values": {"band_gap_eV": 0.0}, "structure": {"cell": {"a": 3.966, "c": 7.694}, "sites": [["Mg", "1a", 0, 0, 0], ["Cu", "1b", 0, 0, 0.5], ["Cu", "1d", 0.5, 0.5, 0.5], ["Cu", "4i", 0, 0.5, 0.304], ["Si", "2h", 0.5, 0.5, 0.1493]], "relaxed_in": "r²SCAN", "starting_structure": "a calculated one from the Alexandria database"}, "ground_state": {"method": "r²SCAN", "program": "dft", "energy_above_hull_meV_per_atom": 107, "band_gap_eV": 0.0, "magnetic_order": "none"}, "run_times": {"this_property": ["HSE06 single point with band energies (9 atoms, 128 k-points, bands at 7 k-points): 30 s on 16 vCPUs (Intel Xeon)."]}}